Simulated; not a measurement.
{"formula": "C10H6Br4Cl2HgN2", "space_group": "P-4b2", "property": "refractive index and optical absorption", "method": {"name": "r²SCAN+rVV10 by independent particles, moved to HSE06's gap, without excitons, local fields, phonons or spin–orbit coupling", "program": "dft", "known_error": "In our tests on 54 crystals with direct gaps over 1.2 eV, it missed the refractive index measured below the gap by 3% on average, while Abbe numbers were about a quarter too high, and absorption near the edge was often only half the measured."}, "notes": ["Local fields would lower the index and the absorption most for light polarised perpendicular to its chains. If p, d or f levels of Hg form a band edge, spin–orbit coupling mixes them, which can brighten a weak or forbidden transition, though not one that parity forbids.", "The onsets rest on HSE06's gap, which is too narrow in such halides, and leave out excitons, which lower a real edge and so take back part of that error. In our tests on five, that gap lay from 1.5 eV under the measured edge of absorption to 0.3 above it.", "The remaining notes are on the crystal's structure and ground state.", "The gap in r²SCAN+rVV10 is typically 20 to 30% too narrow, by our tests."], "values": {"refractive_index_at_long_wavelengths": 1.89, "electronic_permittivity": 3.58, "refractive_index_at_589_nm": 1.94, "refractive_index_at_589_nm_by_polarisation": {"across c": 2.02, "along c": 1.78}, "birefringence_at_long_wavelengths": 0.213, "birefringence_at_589_nm": 0.237, "abbe_number": 24, "onset_of_direct_absorption_at_1_per_μm_eV": 4.39, "onset_above_band_gap_eV": 0.22, "onset_of_direct_absorption_at_10_per_μm_eV": 4.85, "direct_absorption_at_589_nm_per_μm": 0, "efficiency_of_an_ideal_solar_cell_0.5_μm_thick_by_direct_absorption_percent": 0.0}, "structure": {"cell": {"a": 13.995, "c": 3.854}, "sites": [["Hg", "2c", 0, 0.5, 0], ["C", "4g", 0.2399, 0.7399, 0], ["C", "8i", 0.0996, 0.2927, 0.1192], ["C", "8i", 0.1686, 0.2216, 0.1219], ["N", "4g", 0.3798, 0.8798, 0], ["H", "4g", 0.1852, 0.6852, 0], ["H", "8i", 0.0277, 0.281, 0.2148], ["Br", "8i", 0.099, 0.8635, 0.7072], ["Cl", "4h", 0.0947, 0.5947, 0.5]], "relaxed_in": "r²SCAN+rVV10", "starting_structure": "a measured one from the Crystallography Open Database"}, "ground_state": {"method": "r²SCAN+rVV10", "program": "dft", "energy_above_hull_meV_per_atom": 278, "magnetic_order": "none"}, "notes_on_the_results": {"notes": ["Every transition is moved up by 0.98 eV, which makes the least direct gap 4.38 eV, as in HSE06. The band gap in HSE06 is 4.18 eV, and without phonons nothing is absorbed between the two.", "The transition across r²SCAN+rVV10's least direct gap, at Z, is weak: its Kane energy 2|p|²/m is 0.57 eV, as a mean over polarisations (0.79 across c and 0.15 along c). That is summed over the 3 transitions within about 0.03 eV of the lowest. The first transition at that point whose mean Kane energy is 1 eV or more lies 0.64 eV higher.", "The polarisations' onsets lie close together: their spread, from where one reaches 1 per μm to where all do, is 0.01 eV.", "Up to 11 eV, the mean ε₂, smoothed by 0.1 eV, has peaks of 3.1 at 5.1 eV, 5.7 at 5.9 eV, 3.3 at 7.2 eV and 3.4 at 9.8 eV."]}, "run_times": {"this_property": ["HSE06 single point with band energies (50 atoms, 6 k-points, bands at 4 k-points): 41 s on 16 vCPUs (AMD EPYC).", "r²SCAN+rVV10 single point with independent-particle optics (50 atoms, 20 k-points, 275 bands, k·p interpolation between the k-points): 61 s on 16 vCPUs (AMD EPYC).", "r²SCAN+rVV10 single point with independent-particle optics (50 atoms, 20 k-points, 1 k-point for the optics, 80 empty bands): 35 s on 16 vCPUs (AMD EPYC).", "Together these used 37 vCPU-minutes."]}}